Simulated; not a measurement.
{"formula": "CdIn2O4", "space_group": "Fd-3m", "property": "refractive index and optical absorption", "method": {"name": "r²SCAN by independent particles, moved to HSE06's gap, without excitons, local fields, phonons or spin–orbit coupling", "program": "dft", "known_error": "In our tests on 54 crystals with direct gaps over 1.2 eV, it missed the refractive index measured below the gap by 3% on average, while Abbe numbers were about a quarter too high, and absorption near the edge was often only half the measured."}, "notes": ["The onsets share the error of HSE06's gap. In our tests on 31 oxides and halides of Zn, Cd, Ga, In, Ge, Sn or Sb, HSE06's gap was nearly always narrower than the measured one, by 0.55 eV on average.", "The remaining notes are on the crystal's structure and ground state.", "The gap of an oxide of Zn, Cd, In or tetravalent Sn in r²SCAN is often half the real one."], "caution": "Some of these results are doubtful; see the notes after them.", "values": {"refractive_index_at_long_wavelengths": 1.99, "electronic_permittivity": 3.98, "refractive_index_at_589_nm": 2.08, "abbe_number": null, "onset_of_direct_absorption_at_1_per_μm_eV": 2.93, "onset_above_band_gap_eV": 0.41, "onset_of_direct_absorption_at_10_per_μm_eV": 3.52, "direct_absorption_at_589_nm_per_μm": 0, "efficiency_of_an_ideal_solar_cell_0.5_μm_thick_by_direct_absorption_percent": 5.4}, "structure": {"origin_choice": 2, "cell": {"a": 9.201}, "sites": [["Cd", "8a", 0.125, 0.125, 0.125], ["In", "16d", 0.5, 0.5, 0.5], ["O", "32e", 0.2631, 0.2631, 0.2631]], "relaxed_in": "r²SCAN", "starting_structure": "a measured one from the Crystallography Open Database"}, "ground_state": {"method": "r²SCAN", "program": "dft", "energy_above_hull_meV_per_atom": 0, "magnetic_order": "none"}, "notes_on_the_results": {"notes": ["Every transition is moved up by 0.97 eV, which makes the least direct gap 2.61 eV, as in HSE06. The band gap in HSE06 is 2.53 eV, and without phonons nothing is absorbed between the two.", "The transition across r²SCAN's least direct gap, at Γ, is forbidden or nearly so: its Kane energy 2|p|²/m is under 0.01 eV. The first transition at that point whose mean Kane energy is 1 eV or more lies 0.34 eV higher.", "Direct absorption that is under 1 per μm, but can still matter in a thick piece, begins at the least direct gap of 2.61 eV.", "Up to 10 eV, the mean ε₂, smoothed, has peaks of 3.0 at 7.0 eV and 3.6 at 9.5 eV.", "The index rises by 0.0832 from 656 to 486 nm, for an Abbe number of 12.9, which doesn't count, since the crystal absorbs at or near those wavelengths.", "Sunlight (AM1.5G) offers 5.9 mA/cm² above the band gap of 2.53 eV, of which a film 500 nm thick on a mirror, with no reflection at its front, absorbs 2.7 by direct transitions. With only the radiative loss of a perfect absorber with that gap, a film's efficiency would be 5.4%."]}, "run_times": {"this_property": ["HSE06 single point (14 atoms, 4×4×4 k-mesh): 11 s on 16 vCPUs (AMD EPYC).", "r²SCAN single point with independent-particle optics, 2 runs (14 atoms, 5×5×5 k-mesh): 6 s (1 k-point for the optics, 21 empty bands) and 60 s (43 empty bands) on 4 vCPUs (AMD EPYC).", "Together these used 7.3 vCPU-minutes."]}}